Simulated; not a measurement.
{"formula": "Bi4GeTe7", "space_group": "P-3m1", "property": "effective masses", "method": {"name": "r²SCAN+rVV10 without spin–orbit coupling or phonons, as the bare bands' conductivity masses, averaged over each edge's carriers at 300 K", "program": "The DFT code and BoltzTraP2 26.3.1", "known_error": "In our tests on two lead chalcogenides, of whose gaps spin–orbit coupling takes much, masses without it were about four times the measured ones or more."}, "notes": ["A carrier's mass is the harmonic mean over directions.", "The distance to the next band is the least at one k-point, among the states within 0.1 eV of the edge.", "The remaining notes are on the crystal's structure and ground state.", "Without spin–orbit coupling, the gap in r²SCAN+rVV10 of a compound of Pb, Bi or Po can be far wider than the real one, as it is in PbTe and Bi₂Te₃.", "With spin–orbit coupling a gap in r²SCAN+rVV10 is usually too narrow, so it needn't be nearer the real one than the gap without."], "caution": "Some of these results are doubtful; see the notes after them.", "structure": {"cell": {"a": 4.359, "c": 24.436}, "sites": [["Bi", "2d", "1/3", "2/3", 0.1523], ["Bi", "2d", "1/3", "2/3", 0.4159], ["Ge", "1a", 0, 0, 0], ["Te", "1b", 0, 0, 0.5], ["Te", "2c", 0, 0, 0.2231], ["Te", "2d", "1/3", "2/3", 0.6549], ["Te", "2d", "1/3", "2/3", 0.9329]], "relaxed_in": "r²SCAN+rVV10", "starting_structure": "a calculated one from the Materials Project"}, "values": {"electron_mass_mₑ": 0.3, "electron_masses_by_direction_mₑ": {"in the ab plane": 0.23, "along c": 0.93}, "electron_density_of_states_mass_mₑ": 0.71, "effective_density_of_conduction_states_at_300_K_per_cm3": 1.5e+19, "conduction_bottom_at": "A", "distance_to_the_next_conduction_band_eV": 0.01, "hole_mass_mₑ": 0.27, "hole_masses_by_direction_mₑ": {"in the ab plane": 0.19, "along c": 2.0}, "hole_density_of_states_mass_mₑ": 0.31, "effective_density_of_valence_states_at_300_K_per_cm3": 4.4e+18, "valence_top_at": "A", "distance_to_the_next_valence_band_eV": 0.06}, "measured": ["Measured: electron mass 0.27 m_e (298 K, conductivity mass, strongly degenerate n-type, plasma-edge reflectivity).", "Measured: electron mass 0.27 m_e (conductivity mass, strongly degenerate n-type, reflectivity)."], "ground_state": {"method": "r²SCAN+rVV10", "program": "dft", "energy_above_hull_meV_per_atom": 11, "magnetic_order": "none"}, "notes_on_the_results": {"notes": ["Spin–orbit coupling, which is left out, takes much of HSE06's gap, so the real masses may be far from these, and even several times lighter.", "With spin–orbit coupling HSE06 leaves little or no gap, so the real crystal may be a semimetal without these band edges."]}, "run_times": {"this_property": ["r²SCAN+rVV10 single point with band energies, 6 runs (12 atoms, 98 k-points): from 9 s (bands at 28 k-points) to 46 s (bands at 249 k-points) on 16 vCPUs, summing to 2.8 min.", "BoltzTraP2, band interpolation and Boltzmann transport (12 atoms, 9 bands, 641 irreducible k-points): 24 s on 4 vCPUs (AMD EPYC).", "Together these used 46 vCPU-minutes."]}}